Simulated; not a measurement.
{"formula": "KNbS2", "space_group": "P6_3/mmc", "property": "Seebeck coefficient against doping and temperature", "of": {"carriers": "holes"}, "method": {"name": "Boltzmann equation at a constant relaxation time, on HSE06's bands with spin–orbit coupling, as our own script fitted them to its levels and r²SCAN's", "program": "The DFT code and BoltzTraP2 26.3.1", "known_error": "In our tests on 16 doped crystals with gaps under 1 eV in r²SCAN, it missed 66 measured coefficients by 20 μV/K in the median, and nine in ten by under 70. Our checks add no k-points between the lines that a note describes, so a value can occasionally be off by several times what they show, above all where many bands cross near an edge, as in a supercell."}, "notes": ["Each mass is that of one parabolic band with as many holes and the same conductivity or Seebeck coefficient.", "The values without an axis are for grains of all orientations side by side.", "While one sign of carrier conducts, the coefficient depends on how the relaxation time changes with energy, and not on its length. The second set of values has scattering in proportion to the density of states, which in doped crystals missed measurements by more, nearly always falling short, and sometimes had the wrong sign.", "Doping only moves the Fermi level in the static crystal's bands, which is crude at 10²¹ per cm³. Phonon drag and polarons are left out, and whether the crystal can be so doped or so heated isn't calculated."], "values": {"net_doping_per_cm3": [1e+18, 1e+19, 1e+20, 1e+21], "seebeck_coefficient_microvolt_per_K": {"300 K": [411, 220, null, 43], "600 K": [516, 321, 157, 75], "900 K": [592, 400, 222, 102]}, "seebeck_coefficient_with_scattering_by_density_of_states_microvolt_per_K": {"300 K": [362, 174, null, 8], "600 K": [448, 254, null, 14], "900 K": [503, 307, 124, 22]}, "seebeck_coefficient_by_axis_microvolt_per_K": {"a": {"300 K": [412, 221, 80, 46], "600 K": [526, 332, 173, 84], "900 K": [613, 422, 246, 115]}, "c": {"300 K": [null, null, null, null], "600 K": [502, 306, null, null], "900 K": [null, null, null, null]}}, "conductivity_over_relaxation_time_1e18_per_ohm_m_s": {"300 K": [0.052, 0.52, 4.7, null], "600 K": [0.049, 0.48, 4.5, 35], "900 K": [0.045, 0.44, 4.2, 34]}, "conductivity_over_relaxation_time_by_axis_1e18_per_ohm_m_s": {"a": {"300 K": [0.044, 0.44, 4.1, 44], "600 K": [0.042, 0.42, 4.1, 43], "900 K": [0.042, 0.42, 4.2, 41]}, "c": {"300 K": [null, null, null, null], "600 K": [0.061, 0.6, null, null], "900 K": [null, null, null, null]}}, "undoped_seebeck_coefficient_microvolt_per_K": {"600 K": -13, "900 K": null}, "undoped_seebeck_coefficient_with_scattering_by_density_of_states_microvolt_per_K": {"600 K": 938, "900 K": 624}, "undoped_seebeck_coefficient_by_axis_microvolt_per_K": {"a": {"600 K": -196, "900 K": -61}, "c": {"600 K": 373, "900 K": null}}, "undoped_conductivity_over_relaxation_time_1e18_per_ohm_m_s": {"600 K": 3.3e-05, "900 K": 0.004}, "undoped_conductivity_over_relaxation_time_by_axis_1e18_per_ohm_m_s": {"a": {"600 K": 3.4e-05, "900 K": 0.0041}, "c": {"600 K": 3.2e-05, "900 K": null}}, "undoped_carriers_of_each_sign_per_cm3": {"600 K": 360000000000000.0, "900 K": 4.9e+16}, "fermi_level_below_the_valence_band_top_eV": {"300 K": [-0.06, 0.01, 0.14, 0.41], "600 K": [-0.18, -0.05, 0.11, 0.39], "900 K": [-0.32, -0.14, 0.06, 0.37]}, "conductivity_mass_in_electron_masses": {"300 K": [0.54, 0.55, 0.6, null], "600 K": [0.58, 0.59, 0.62, 0.8], "900 K": [0.63, 0.64, 0.67, 0.84]}, "seebeck_mass_in_electron_masses": {"300 K": [0.53, 0.53, null, 1.4], "600 K": [0.6, 0.6, 0.7, 1.3], "900 K": [0.74, 0.75, 0.84, 1.2]}, "highest_power_factor_over_relaxation_time_1e10_W_per_m_K2_s": {"300 K": null, "600 K": 20, "900 K": 35}, "doping_at_that_power_factor_per_cm3": {"300 K": null, "600 K": 9e+20, "900 K": 8e+20}, "seebeck_coefficient_at_that_power_factor_microvolt_per_K": {"300 K": null, "600 K": 77, "900 K": 111}, "with_a_coefficient_of_at_least_100_microvolt_per_K": {"highest_power_factor_over_relaxation_time_1e10_W_per_m_K2_s": {"300 K": null, "600 K": null}, "doping_at_that_power_factor_per_cm3": {"300 K": null, "600 K": null}, "seebeck_coefficient_at_that_power_factor_microvolt_per_K": {"300 K": null, "600 K": null}}, "gap_of_these_bands_eV": 1.29}, "structure": {"cell": {"a": 3.463, "c": 15.542}, "sites": [["K", "2a", 0, 0, 0], ["Nb", "2b", 0, 0, 0.25], ["S", "4f", "1/3", "2/3", 0.1512]], "relaxed_in": "r²SCAN", "starting_structure": "a calculated one from the Materials Project"}, "ground_state": {"method": "r²SCAN", "program": "dft", "energy_above_hull_meV_per_atom": 0, "magnetic_order": "none"}, "notes_on_the_results": {"notes": ["The bands are r²SCAN's, corrected by a fit to HSE06's own levels at 44 k-points. Near the edges the fit misses a point that is left out of it by about 3 meV, on average.", "The bands have a gap of 1.29 eV, against a gap of 0.99 eV in r²SCAN with spin–orbit coupling.", "The sums count the calculated bands' states within 1.2 eV of the band edges, with BoltzTraP2's limit on the Fermi function's argument (fd._FD_XMAX) set to 60. For the second set, our script finds the mean squared velocity at each energy in bins of 0.005 meV, on up to eight randomly shifted k-meshes.", "BoltzTraP2 interpolated the bands from 249 k-points that symmetry leaves distinct, and misses further points near the edges by about 1 meV. The crystal's lattice planes lie up to 15.5 Å apart, so each k-point near a band edge was put on a line of 12 across the zone, at right angles to those planes. As a check, the sums were repeated with lines of half as many, and with a Fourier series that is smoother from one line to the next, each time with other random shifts. That changes the given tables of Seebeck coefficients and conductivities by 5% or less, with a coefficient's size taken as at least 86 μV/K and at most 500. Any that it changes by over 5%, or doesn't give, is null, as is an axis's coefficient wherever its conductivity is. So is any mass or power factor that rests on one, or itself changes by over 10%, or whose best doping isn't settled.", "The undoped values hang on the gap, and the coefficient above all on the assumption that electrons and holes have the same relaxation time. At 600 K the two sets disagree even in its sign, so the bands alone don't settle it. At 600 and 900 K they hold only for a perfect crystal, since a real one's defects can outnumber so few carriers. At 300 K so few carriers cross the gap that they aren't given.", "The highest power factor is sought among the dopings of 10¹⁷ to 10²¹ per cm³ that give the coefficient the carriers' own sign, and leave the Fermi level within 0.5 eV of the gap. At 600 K its coefficient is under 100 μV/K in size, so the carriers' own conduction of heat would leave a poor thermoelectric.", "The remaining notes are on the crystal's structure and ground state.", "At its size, the gap in r²SCAN is typically 20 to 40% too narrow, by our tests, and can be under half the real one."]}, "run_times": {"this_property": ["r²SCAN+SOC single point with band energies, 3 runs (8 atoms, 98 k-points): from 11 s (bands at 32 k-points) to 16 s (bands at 99 k-points) on 16 vCPUs (AMD EPYC), summing to 39 s.", "r²SCAN+SOC single point with band energies, 2 runs (8 atoms, 98 k-points): 11 s (bands at 4 k-points) and 14 s (bands at 14 k-points) on 4 vCPUs (AMD EPYC).", "Gaussian-process model of a hybrid's correction to the bands, 3 runs: 1 s each on 4 vCPUs (AMD EPYC), summing to 3 s.", "HSE06+SOC single point with band energies, 2 runs (8 atoms, 72 k-points, light settings): 1.8 min (bands at 18 k-points) and 2.1 min (bands at 12 k-points) on 16 vCPUs (AMD EPYC).", "r²SCAN+SOC single point with band energies (8 atoms, 98 k-points, bands at 140 k-points): 33 s on 16 vCPUs (Intel Xeon).", "BoltzTraP2, band interpolation and Boltzmann transport, 3 runs (8 atoms, 10 bands): from 15 s to 20 s (both of those: 249 irreducible k-points) on 4 vCPUs (AMD EPYC), summing to 53 s.", "Together these used 87 vCPU-minutes."]}}